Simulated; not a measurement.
{"formula": "Nb2N3", "space_group": "Pnma", "property": "electric field gradients and quadrupole couplings", "method": {"name": "r²SCAN", "program": "dft", "known_error": "In our tests on 74 crystals, 83 quadrupole couplings of various elements lay typically 10% from the measured ones, and within 25% four times in five, though small ones can be far off."}, "notes": ["The gradients are for atoms at rest. Vzz is the tensor's principal value of largest size. A coupling is the size of eQVzz/h, for the isotope's tabulated quadrupole moment Q (Stone, IAEA, INDC(NDS)-0833, 2021). A site's number counts its element's sites in the structure's order."], "caution": "Some of these results are doubtful; see the notes after them.", "structure": {"cell": {"a": 8.23, "b": 2.989, "c": 8.126}, "sites": [["Nb", "4c", 0.0215, 0.25, 0.1867], ["Nb", "4c", 0.1938, 0.25, 0.5045], ["N", "4c", 0.1213, 0.25, 0.9526], ["N", "4c", 0.2788, 0.25, 0.2013], ["N", "4c", 0.4537, 0.25, 0.8735]], "relaxed_in": "r²SCAN", "starting_structure": "a calculated one from the Open Quantum Materials Database"}, "values": {"sites": {"Nb1": {"Vzz_1e21_V_per_m2": 7.6, "asymmetry": 0.48, "Vzz_axis": "along b", "isotope": "93Nb", "quadrupole_coupling_size_MHz": 58.8, "highest_NQR_line_MHz": 9.62}, "Nb2": {"Vzz_1e21_V_per_m2": 5.21, "asymmetry": 0.94, "Vzz_axis": "at 69° to its shortest bond (to N)", "isotope": "93Nb", "quadrupole_coupling_size_MHz": 40.3, "highest_NQR_line_MHz": 6.21}, "N1": {"Vzz_1e21_V_per_m2": -2.14, "asymmetry": 1.0, "isotope": "14N", "quadrupole_coupling_size_MHz": 1.06, "highest_NQR_line_MHz": 1.06}, "N2": {"Vzz_1e21_V_per_m2": -2.79, "asymmetry": 0.63, "isotope": "14N", "quadrupole_coupling_size_MHz": 1.38, "highest_NQR_line_MHz": 1.25}, "N3": {"Vzz_1e21_V_per_m2": -1.92, "asymmetry": 0.05, "isotope": "14N", "quadrupole_coupling_size_MHz": 0.947, "highest_NQR_line_MHz": 0.723}}}, "ground_state": {"method": "r²SCAN", "program": "dft", "energy_above_hull_meV_per_atom": 13, "magnetic_order": "none"}, "notes_on_the_results": {"notes": ["By Löwdin's projections, Nb1's d orbitals hold 3.59 electrons, and dxy + dx²−y² − (dxz + dyz)/2 − dz² is −0.06, with z along the axis of Vzz; Nb2's d orbitals hold 3.50 electrons, and dxy + dx²−y² − (dxz + dyz)/2 − dz² is +0.12, with z along the axis of Vzz. These counts move charge from anions to cations, so they compare only between sites with like neighbours, and to about 0.03 electron. A positive imbalance makes Vzz more positive, but uneven p orbitals, which aren't counted, often outweigh it.", "At N1, N2 and N3, a coarser mesh of k-points may change the gradient by up to a quarter, or by 0.04 × 10²¹ V/m² where it is small.", "Where the asymmetry is near 1, Vzz's sign and axis say little."]}, "run_times": {"this_property": ["r²SCAN single point with electric field gradients, 2 runs (20 atoms): 8 s (450 k-points) and 16 s (936 k-points) on 16 vCPUs (AMD EPYC).", "r²SCAN single point (20 atoms, 450 k-points): 14 s on 16 vCPUs (AMD EPYC).", "Together these used 10 vCPU-minutes."]}}